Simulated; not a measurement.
{"material": "amorphous SiO₂/largely crystalline HfO₂ with an oxide layer of 75% Ce and 25% Nb", "family": "dipole layers between amorphous silica and largely crystalline hafnia", "design": {"dopant": "Nb", "codopant": "Ce", "share": 75}, "added_cations_1e14_per_cm2": {"Ce": 5.44, "Nb": 1.81}, "method": "Learned potentials made this structure. NEP89 quenched the two films, and PET-MAD relaxed them, and then, with every mass set to 25 u, melted the middle of the stack at 5000 K, held it at 3200 K for 4.5 ps, cooled it to 1400 K in 9 ps and then to 100 K, and relaxed it. r²SCAN at 500 eV (PAW, Γ point, dipole correction) then relaxed it for up to 12 steps, towards 0.12 eV/Å. Atoms tagged 0 stayed where the potentials put them, and those tagged 2 moved as one body. The undoped stacks' and crystalline oxides' values were calculated beforehand in the DFT code, with the same PAW files. A threshold shift is the vacuum step of a blank, which is the same stack with a layer of HfO₂, less this stack's.", "check_against_measurements": "This method missed its check: for six elements, differences between mean shifts were 0.32 V off, where 0.25 was allowed and predicting no change gives 0.44. That supports a large change's direction, and not its size. The other quantities are unchecked. No measured shift was compared for Ce. No measured shift was compared for Nb.", "limits": "There is no silicon channel, gate metal or fixed charge, and the layer was put at the interface by hand. The potentials have no explicit long-range electrostatics. PET-MAD's energies favour large dipoles more than r²SCAN's do, so it probably exaggerates differences between layers. The slab's free faces can set its gap. The melt's height is fixed by an assumed volume for each oxide, which the added thickness mostly repeats.", "note": "This is one small glass. Its step scatters from glass to glass by 0.6 to 1.2 V, depending on the layer, so only the mean of many is a prediction. A state's shares are as the DFT code divides it among the atoms, and another division would give other shares.", "zero_of_the_shifts": "The blank only adds HfO₂ to HfO₂, which should shift nothing, yet its vacuum step lies 0.26 ± 0.05 V from that of the stack with no layer, for an unknown cause. So the zero of these shifts is unsure by about that much, and those from the blank were mostly more negative than the measured ones.", "threshold_shift_of_all_cells_V": {"mean": -0.548, "standard_error": 0.058, "cells": 121, "mean_from_the_stack_with_no_layer": -0.285}, "r2SCAN": {"vacuum_step_hafnia_less_silica_eV": -0.827, "slab_gap_eV": 1.114, "highest_filled_state_shares": {"O": 0.94, "Si": 0.0, "Hf": 0.04, "Ce": 0.02, "Nb": 0.01}, "lowest_empty_state_shares": {"O": 0.04, "Si": 0.0, "Hf": 0.0, "Ce": 0.96, "Nb": 0.0}, "threshold_shift_V": -0.995, "largest_force_left_eV_per_angstrom": 0.116, "dopants": {"Ce": {"effective_coordination_number": 5.12, "oxygen_bond_angstrom": 2.25, "share_of_its_oxygens_on_Si": 0.42, "share_of_its_oxygens_on_Hf": 0.5}, "Nb": {"effective_coordination_number": 4.44, "oxygen_bond_angstrom": 1.921, "share_of_its_oxygens_on_Si": 0.1, "share_of_its_oxygens_on_Hf": 0.7}}, "Si_O_Si_bridges": 43, "oxygens_on_one_Si": 10, "O_O_bonds": 0}, "structure_from_the_learned_potentials": {"cell_angstrom": [10.5, 10.5, 29.0], "elements": "O O Si O O O O O O Si Si Si Si O O Si O Si O O O Si Si O O Si O O Si O O O O Si O Si Si O O Si O O O O O O O O Si O O O Si O O O O Si Si Si Si O Si Si O O O O O Si O O Hf O O Hf O Hf Hf O O O Hf Hf O O Hf O Hf O Hf O O O Hf O Hf O O O O O Hf O O O O O O O O O O O O O O O O Hf O O Hf Hf O O O Hf O O Hf Hf O O O Hf O O Hf Hf O Hf Hf Hf O O Ce Ce O O O Nb Ce O Ce Ce O O O O O O O O Nb O O Ce O", "tags": "1100100101001000111011101110101010011110011010010110010101100001001110102121212121212111222222121111122122221112111121111112112222112222122121221111111111111111111111111", "positions_angstrom": [[0.006, 8.772, 12.473], [4.286, 8.432, 9.707], [0.344, 5.976, 6.016], [9.718, 9.804, 5.205], [4.222, 2.811, 10.46], [4.152, 6.838, 7.703], [7.251, 0.693, 5.089], [7.33, 2.998, 11.293], [0.529, 8.757, 7.324], [7.23, 10.205, 11.2], [0.458, 9.596, 8.696], [3.5, 6.407, 6.276], [2.056, 5.324, 10.319], [6.832, 5.11, 6.566], [0.654, 3.058, 7.748], [5.507, 4.121, 6.435], [6.952, 10.335, 9.594], [9.58, 8.611, 11.155], [8.282, 5.595, 8.984], [6.113, 8.684, 7.709], [9.618, 2.925, 12.692], [4.658, 4.036, 9.438], [9.474, 5.705, 10.109], [4.323, 5.068, 5.819], [0.485, 5.106, 9.802], [0.493, 8.071, 13.917], [2.356, 6.844, 10.766], [5.189, 3.599, 7.943], [0.479, 2.085, 9.068], [5.562, 2.706, 5.563], [6.468, 5.351, 12.678], [8.28, 10.356, 7.292], [8.384, 0.743, 11.752], [6.818, 10.139, 7.976], [4.544, 0.043, 5.173], [1.843, 1.892, 13.932], [2.742, 2.742, 11.154], [5.925, 10.312, 12.123], [9.792, 9.575, 9.851], [5.759, 1.071, 5.726], [3.595, 9.379, 7.323], [3.373, 5.491, 15.154], [5.876, 4.829, 10.181], [9.48, 6.137, 6.946], [2.683, 1.796, 12.49], [8.721, 3.647, 7.297], [3.735, 7.748, 5.314], [1.743, 9.046, 9.505], [0.486, 8.895, 5.689], [9.654, 2.326, 10.006], [9.857, 7.195, 10.486], [1.92, 6.02, 6.494], [4.563, 8.34, 8.127], [2.931, 1.385, 15.064], [1.916, 9.595, 5.245], [3.236, 4.867, 9.269], [0.292, 7.362, 5.12], [2.834, 8.383, 10.471], [7.0, 4.594, 11.368], [8.717, 0.44, 5.821], [3.476, 9.358, 5.695], [0.119, 4.393, 5.538], [10.071, 3.192, 6.532], [8.815, 2.306, 11.446], [9.642, 1.796, 5.819], [0.574, 0.648, 8.32], [3.008, 9.275, 11.786], [1.76, 2.152, 10.029], [2.239, 4.251, 11.539], [8.234, 5.179, 7.434], [7.868, 5.688, 15.177], [5.866, 0.78, 7.322], [6.617, 5.918, 22.384], [6.833, 0.857, 16.071], [4.868, 7.032, 22.093], [6.109, 9.393, 16.704], [6.616, 4.545, 23.856], [4.423, 4.084, 19.569], [1.37, 3.254, 23.484], [6.3, 3.255, 19.554], [3.119, 4.545, 23.855], [10.308, 0.607, 20.234], [8.368, 8.505, 23.48], [6.195, 2.1, 17.699], [1.371, 9.76, 21.897], [3.252, 8.469, 19.989], [8.272, 3.887, 19.79], [9.83, 5.711, 20.242], [3.117, 5.918, 22.382], [3.118, 9.795, 23.856], [10.118, 0.672, 22.38], [10.118, 4.548, 23.857], [3.118, 2.104, 23.911], [6.618, 7.354, 23.909], [1.189, 8.83, 19.897], [1.37, 4.509, 21.9], [6.752, 5.442, 16.895], [7.346, 9.017, 14.953], [4.214, 2.838, 17.974], [2.527, 3.26, 19.967], [5.611, 7.023, 15.885], [8.366, 4.51, 21.901], [8.368, 3.254, 23.484], [6.859, 8.486, 20.125], [10.118, 2.106, 23.908], [3.117, 7.354, 23.907], [4.868, 1.783, 22.094], [10.118, 7.357, 23.908], [0.645, 0.84, 14.206], [7.082, 5.688, 20.245], [5.029, 5.576, 18.299], [8.366, 9.759, 21.896], [8.257, 1.88, 18.642], [10.427, 3.304, 19.349], [5.058, 8.366, 18.222], [3.156, 0.59, 20.255], [8.368, 7.034, 22.092], [1.36, 7.036, 19.081], [6.553, 0.515, 20.303], [9.812, 2.713, 17.3], [2.846, 7.751, 16.767], [1.39, 2.058, 17.496], [1.537, 1.585, 19.483], [6.618, 0.669, 22.384], [8.588, 5.147, 11.34], [10.385, 9.013, 15.132], [10.117, 9.798, 23.85], [1.369, 8.504, 23.48], [4.868, 9.756, 21.899], [1.37, 1.786, 22.093], [8.343, 10.376, 19.587], [1.242, 4.983, 19.684], [4.869, 4.507, 21.898], [6.619, 2.104, 23.91], [6.619, 9.795, 23.855], [4.868, 8.502, 23.482], [1.489, 10.069, 18.383], [8.368, 1.785, 22.092], [3.118, 0.669, 22.384], [3.501, 7.005, 18.55], [1.368, 7.034, 22.092], [4.891, 9.766, 19.718], [10.117, 5.92, 22.384], [4.869, 3.253, 23.482], [3.2, 5.712, 20.299], [8.346, 4.377, 17.892], [1.466, 10.267, 16.183], [8.696, 0.427, 15.023], [5.166, 0.342, 17.983], [9.614, 8.55, 19.794], [7.983, 8.753, 11.564], [3.709, 7.268, 15.147], [4.186, 9.975, 13.345], [4.804, 7.755, 13.509], [2.719, 3.666, 16.392], [6.919, 7.108, 13.899], [2.433, 5.014, 17.972], [2.125, 8.24, 14.207], [0.292, 4.257, 16.376], [4.389, 9.501, 15.4], [7.746, 9.686, 17.887], [7.79, 6.962, 17.902], [8.936, 2.657, 15.451], [6.117, 3.638, 16.454], [8.11, 7.237, 19.655], [1.525, 3.432, 14.268], [9.937, 0.652, 16.727], [9.923, 4.411, 14.395], [10.469, 6.537, 13.916]]}, "structure_after_r2SCAN": {"cell_angstrom": [10.5, 10.5, 29.0], "elements": "O O Si O O O O O O Si Si Si Si O O Si O Si O O O Si Si O O Si O O Si O O O O Si O Si Si O O Si O O O O O O O O Si O O O Si O O O O Si Si Si Si O Si Si O O O O O Si O O Hf O O Hf O Hf Hf O O O Hf Hf O O Hf O Hf O Hf O O O Hf O Hf O O O O O Hf O O O O O O O O O O O O O O O O Hf O O Hf Hf O O O Hf O O Hf Hf O O O Hf O O Hf Hf O Hf Hf Hf O O Ce Ce O O O Nb Ce O Ce Ce O O O O O O O O Nb O O Ce O", "tags": "1100100101001000111011101110101010011110011010010110010101100001001110102121212121212111222222121111122122221112111121111112112222112222122121221111111111111111111111111", "positions_angstrom": [[-0.008, 8.715, 12.345], [4.273, 8.403, 9.709], [0.344, 5.976, 6.016], [9.718, 9.804, 5.205], [4.225, 2.789, 10.386], [4.152, 6.838, 7.703], [7.251, 0.693, 5.089], [7.349, 3.012, 11.121], [0.529, 8.757, 7.324], [7.246, 10.224, 11.16], [0.458, 9.596, 8.696], [3.5, 6.407, 6.276], [2.015, 5.284, 10.362], [6.832, 5.11, 6.566], [0.654, 3.058, 7.748], [5.507, 4.121, 6.435], [6.942, 10.367, 9.577], [9.547, 8.597, 11.05], [8.261, 5.506, 9.002], [6.113, 8.684, 7.709], [9.685, 2.987, 12.444], [4.6, 4.051, 9.397], [9.398, 5.686, 10.159], [4.323, 5.068, 5.819], [0.407, 5.035, 9.966], [0.502, 7.922, 13.715], [2.32, 6.815, 10.777], [5.189, 3.599, 7.943], [0.468, 2.081, 9.034], [5.562, 2.706, 5.563], [6.225, 5.084, 12.67], [8.28, 10.356, 7.292], [8.403, 0.757, 11.719], [6.818, 10.139, 7.976], [4.544, 0.043, 5.173], [1.832, 1.643, 13.734], [2.762, 2.715, 11.099], [5.967, 10.367, 12.09], [9.76, 9.607, 9.802], [5.759, 1.071, 5.726], [3.595, 9.379, 7.323], [3.394, 5.304, 14.83], [5.799, 4.879, 10.128], [9.48, 6.137, 6.946], [2.726, 1.661, 12.338], [8.721, 3.647, 7.297], [3.735, 7.748, 5.314], [1.72, 9.003, 9.491], [0.486, 8.895, 5.689], [9.586, 2.281, 9.86], [9.795, 7.209, 10.324], [1.92, 6.02, 6.494], [4.563, 8.34, 8.127], [2.933, 1.029, 14.801], [1.916, 9.595, 5.245], [3.152, 4.842, 9.248], [0.292, 7.362, 5.12], [2.812, 8.346, 10.456], [6.883, 4.553, 11.316], [8.717, 0.44, 5.821], [3.476, 9.358, 5.695], [0.119, 4.393, 5.538], [10.071, 3.192, 6.532], [8.814, 2.298, 11.304], [9.642, 1.796, 5.819], [0.574, 0.648, 8.32], [2.953, 9.273, 11.743], [1.716, 2.191, 10.014], [2.305, 4.216, 11.566], [8.234, 5.179, 7.434], [7.941, 5.479, 14.88], [5.866, 0.78, 7.322], [6.665, 5.717, 22.023], [6.828, 0.62, 15.726], [4.916, 6.83, 21.732], [6.166, 9.1, 16.435], [6.663, 4.344, 23.495], [4.486, 3.862, 19.262], [1.417, 3.053, 23.123], [6.348, 3.028, 19.242], [3.167, 4.344, 23.494], [10.339, 0.408, 19.887], [8.416, 8.303, 23.119], [6.24, 1.85, 17.403], [1.418, 9.558, 21.536], [3.296, 8.244, 19.663], [8.308, 3.67, 19.473], [9.864, 5.515, 19.886], [3.164, 5.717, 22.02], [3.165, 9.594, 23.495], [10.166, 0.47, 22.019], [10.166, 4.346, 23.496], [3.166, 1.903, 23.55], [6.666, 7.153, 23.548], [1.24, 8.566, 19.598], [1.417, 4.308, 21.539], [6.798, 5.195, 16.58], [7.35, 8.786, 14.653], [4.272, 2.596, 17.66], [2.571, 3.06, 19.603], [5.65, 6.786, 15.556], [8.414, 4.308, 21.54], [8.416, 3.053, 23.122], [6.956, 8.289, 19.769], [10.166, 1.905, 23.547], [3.165, 7.153, 23.545], [4.916, 1.582, 21.732], [10.166, 7.156, 23.547], [0.614, 0.615, 13.927], [7.119, 5.484, 19.885], [5.072, 5.32, 17.951], [8.414, 9.558, 21.535], [8.301, 1.674, 18.303], [10.462, 3.089, 19.042], [5.13, 8.103, 17.929], [3.226, 0.39, 19.903], [8.415, 6.832, 21.731], [1.401, 6.799, 18.752], [6.6, 0.304, 19.932], [9.866, 2.476, 17.021], [2.87, 7.522, 16.48], [1.451, 1.83, 17.19], [1.591, 1.364, 19.175], [6.665, 0.467, 22.022], [8.383, 5.341, 11.41], [10.353, 8.783, 14.954], [10.165, 9.596, 23.488], [1.417, 8.303, 23.119], [4.915, 9.555, 21.538], [1.417, 1.585, 21.732], [8.402, 10.15, 19.251], [1.273, 4.762, 19.335], [4.917, 4.306, 21.537], [6.666, 1.903, 23.548], [6.666, 9.594, 23.494], [4.916, 8.301, 23.121], [1.546, 9.836, 18.105], [8.415, 1.584, 21.731], [3.165, 0.467, 22.023], [3.556, 6.773, 18.235], [1.415, 6.833, 21.73], [4.935, 9.539, 19.39], [10.165, 5.718, 22.023], [4.917, 3.052, 23.121], [3.254, 5.491, 19.947], [8.38, 4.185, 17.585], [1.473, 9.991, 15.957], [8.702, 0.209, 14.772], [5.21, 0.086, 17.654], [9.672, 8.336, 19.426], [7.966, 8.756, 11.493], [3.724, 7.078, 14.839], [4.224, 9.922, 13.255], [4.781, 7.644, 13.23], [2.801, 3.449, 16.126], [6.914, 6.923, 13.603], [2.491, 4.825, 17.634], [2.118, 8.116, 14.015], [0.314, 4.089, 16.185], [4.414, 9.24, 15.232], [7.828, 9.507, 17.52], [7.795, 6.79, 17.529], [8.982, 2.446, 15.186], [6.184, 3.382, 16.145], [8.177, 7.013, 19.284], [1.555, 3.161, 14.163], [9.992, 0.429, 16.467], [9.932, 4.305, 14.247], [10.523, 6.394, 13.622]]}, "run_times": ["melt and quench of 2 cells with the learned potential PET-MAD, 64 runs (169 atoms): 2,095 to 5,695 s each on 4 vCPUs (AMD EPYC, Intel Xeon).", "r²SCAN relaxation, 127 runs (169 atoms): 546 to 6,864 s each on 16 vCPUs (AMD EPYC, Intel Xeon).", "HSE06 single point, 4 runs (169 atoms): 672 to 1,962 s each on 16 vCPUs (AMD EPYC, Intel Xeon).", "r²SCAN relaxation, with no result as it passed its time limit: 21,604 s on 16 vCPUs (Intel Xeon)."]}